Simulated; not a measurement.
{"material": "TiAl(101) on Ca-ended CaTiO₃(010) (orthorhombic perovskite structure)", "family": "metal films on oxides and halides", "design": {"metal": "TiAl(101)", "substrate": "CaTiO3(010):Ca"}, "interface": "TiAl(101) on Ca-ended CaTiO₃(010) (orthorhombic perovskite structure)", "metal_structure": "L1₀", "model": "A clean film on a clean face, at 0 K. It is strained to a common cell with at least six of its atoms to a layer, and never to a smaller one or a multiple of that, even where the two lattices match, so it usually meets the face at many different sites. The work of adhesion is the work to part them, or twice the metal's surface energy if that is less. The contact angle follows from it by the Young–Dupré equation.", "method": "r²SCAN+rVV10 with PAW at 450 eV, in the DFT code. The learned potential PET-MAD searched for the face's reconstruction and the film's placing, and DFT relaxed the lowest that it found, with the ceramic's lower half held and the film's outer layers rigid. There is no dipole correction. Each material's crystal and surface energy, and an insulator's band edges, were calculated once beforehand, and aren't among this design's timed runs.", "check_against_measurements": {"summary": "The work of adhesion was compared with published wetting, mostly read at second hand (Harding 1970, Ogino 1973, Li 1992, Gladkikh 2015, and others). Nearly all is of liquid drops, whose works were divided by 0.78, the median ratio of the liquids' measured tensions to the calculated surface energies. On 46 pairs, changes were 0.73 J/m² off, against 0.84 for predicting none, but changes of substrate alone were no better than predicting none, and Fe, Co and Ni on silica came out about 1 J/m² too low. So the least change is supported only for a change of metal. A single contact angle, fitted to all pairs, does better, at 0.60. Pairs that reacted in the laboratory were left out, though some are allowed here, such as Ti on MgO. The angle was not scored, and the height and the barrier are unchecked. Three pairs that were found later, on Y₂O₃ and BaTiO₃, were missed by 0.4 to 0.6 J/m², and leave those figures nearly as they are. Only 16 of the listed crystals were compared, so the rest are unchecked, as are films of Sb, Bi and compounds.", "properties": {"work of adhesion": {"bar": "missed, with an error in a change of 0.73 J/m² where at most 0.45 was allowed, and 73% of signs right where 80% were needed", "least_change_taken_as_resolved": "0.8 J/m²"}}, "failed": {"a work of adhesion's change between two substrates": "an error in a change of 0.68 J/m², against a bar of 0.45 and 0.60 for predicting no change"}}, "known_limit": "The work to part is the strained film's, while the metal's surface energy is the unstrained one. The contact angle, the cap on the work of adhesion and any interface energy therefore mix the two, and may be biased where the strain changes the film's area by over 5%, as it does in this cell. The size of that bias wasn't calculated.", "warnings": ["This face's ending names its highest atoms, or an ionic crystal's highest cation, which needn't make up its whole outer plane.", "A barrier below about 1 eV may be no barrier at all, since r²SCAN's Fermi level stops near its own conduction edge, which lies up to 0.8 eV below HSE06's.", "There is no Hubbard U, and no spin unless the metal is a magnet, so electrons that pass to the oxide's cations are poorly described.", "The film is perfectly ordered, and none of its elements is let gather at a face. Its contact angle is only formal."], "work_of_adhesion_J_per_m2": 1.37, "work_to_part_J_per_m2": 1.37, "work_to_part_before_sides_relax_J_per_m2": 2.67, "work_to_part_by_PET_MAD_J_per_m2": 0.94, "given_back_as_sides_relax_J_per_m2": {"film": 0.7, "ceramic": 0.6}, "contact_angle_degrees": 109, "metal_surface_energy_J_per_m2": 2.05, "ceramic_surface_energy_mean_of_both_faces_J_per_m2": 1.47, "first_layer_above_highest_ceramic_atom_angstrom": 2.3, "first_layer_to_nearest_ceramic_atom": {"Al–Ca": {"least_angstrom": 3.15, "mean_angstrom": 3.27, "film_atoms": 9, "film_atoms_near_the_least": 8, "near_means_within_angstrom": 0.35}, "Al–O": {"least_angstrom": 1.87, "mean_angstrom": 3.07, "film_atoms": 9, "film_atoms_near_the_least": 2, "near_means_within_angstrom": 0.35}, "Al–Ti": {"least_angstrom": 3.86, "mean_angstrom": 4.83, "film_atoms": 9, "film_atoms_near_the_least": 2, "near_means_within_angstrom": 0.35}, "Ti–Ca": {"least_angstrom": 3.08, "mean_angstrom": 3.28, "film_atoms": 9, "film_atoms_near_the_least": 7, "near_means_within_angstrom": 0.35}, "Ti–O": {"least_angstrom": 1.84, "mean_angstrom": 2.8, "film_atoms": 9, "film_atoms_near_the_least": 4, "near_means_within_angstrom": 0.35}, "Ti–Ti": {"least_angstrom": 4.0, "mean_angstrom": 4.78, "film_atoms": 9, "film_atoms_near_the_least": 4, "near_means_within_angstrom": 0.35}}, "in_the_top_angstrom_of_a_cell_of_the_bare_face": "2 O and 2 Ca", "area_angstrom2": 116.3, "film_principal_strains": [-0.0071, -0.0597], "angle_as_laid_between_film_shortest_in_plane_bond_and_face_shortest_repeat_degrees": 26.9, "k_mesh": [5, 1, 1], "electron_barrier_with_HSE06_edges_eV": 0.24, "ceramic_HSE06_gap_on_its_mesh_eV": 3.94, "barrier_range_over_the_middle_atoms_eV": 0.72, "barrier_definition": "The bulk's HSE06 conduction edge, lined up on the electrostatic potential at the slab's middle atoms, less the slab's r²SCAN+rVV10 Fermi level. The range is the span of those atoms' line-ups. That span is between single sites of a thin, relaxed slab, and isn't the mean's error. In 173 test designs the innermost atoms alone moved the mean by at most about 0.25 eV.", "bulk_HSE06_and_r2SCAN_edges_seconds_on_16_CPUs": 83, "crystals": ["CaTiO₃ is indexed in Pnma, with a = 5.435 Å, b = 7.608 Å, c = 5.350 Å, as DFT relaxed it. It started from the Crystallography Open Database's entry 1567488, which PET-MAD relaxed first.", "TiAl is indexed in P4/mmm, with a = 2.806 Å, c = 4.057 Å, as DFT relaxed it. It started from the Materials Project's entry mp-1953, which PET-MAD relaxed first."], "structure_relaxed_by_PET_MAD": {"cell_angstrom": [[0.0, 5.435, 0.0], [-21.402, 0.0, 0.0], [0.0, 0.0, 34.528]], "elements": ["Ca", "Ca", "Ca", "Ca", "Ca", "Ca", "Ca", "Ca", "O", "O", "O", "O", "O", "O", "O", "O", "O", "O", "O", "O", "O", "O", "O", "O", "Ti", "Ti", "Ti", "Ti", "Ti", "Ti", "Ti", "Ti", "O", "O", "O", "O", "O", "O", "O", "O", "Ca", "Ca", "Ca", "Ca", "Ca", "Ca", "Ca", "Ca", "O", "O", "O", "O", "O", "O", "O", "O", "O", "O", "O", "O", "O", "O", "O", "O", "Ti", "Ti", "Ti", "Ti", "Ti", "Ti", "Ti", "Ti", "O", "O", "O", "O", "O", "O", "O", "O", "Ca", "Ca", "Ca", "Ca", "Ca", "Ca", "Ca", "Ca", "O", "O", "O", "O", "O", "O", "O", "O", "O", "O", "O", "O", "O", "O", "O", "O", "Ti", "Ti", "Ti", "Ti", "Ti", "Ti", "Ti", "Ti", "O", "O", "O", "O", "O", "O", "O", "O", "Ca", "Ca", "Ca", "Ca", "Ca", "Ca", "Ca", "Ca", "O", "O", "O", "O", "O", "O", "O", "O", "O", "O", "O", "O", "O", "O", "O", "O", "Ti", "Ti", "Ti", "Ti", "Ti", "Ti", "Ti", "Ti", "O", "O", "O", "O", "O", "O", "O", "O", "Ti", "Ti", "Ti", "Ti", "Ti", "Ti", "Ti", "Ti", "Ti", "Al", "Al", "Al", "Al", "Al", "Al", "Al", "Al", "Al", "Ti", "Ti", "Ti", "Ti", "Ti", "Ti", "Ti", "Ti", "Ti", "Al", "Al", "Al", "Al", "Al", "Al", "Al", "Al", "Al", "Ti", "Ti", "Ti", "Ti", "Ti", "Ti", "Ti", "Ti", "Ti", "Al", "Al", "Al", "Al", "Al", "Al", "Al", "Al", "Al", "Ti", "Ti", "Ti", "Ti", "Ti", "Ti", "Ti", "Ti", "Ti", "Al", "Al", "Al", "Al", "Al", "Al", "Al", "Al", "Al"], "positions_angstrom": [[-13.419, 5.235, 19.038], [-8.055, 5.273, 18.945], [-2.841, 5.223, 18.957], [-18.576, 5.229, 19.125], [-15.856, 2.429, 18.978], [-10.777, 2.65, 18.877], [-5.369, 2.592, 19.0], [-0.133, 2.557, 19.119], [-13.131, 2.615, 19.18], [-7.821, 2.568, 19.304], [-2.467, 2.88, 19.06], [-18.04, 2.806, 19.539], [-10.864, 0.31, 19.361], [-5.663, 0.174, 19.157], [-0.676, 0.195, 19.558], [-16.211, 0.078, 19.055], [-14.444, 1.098, 17.364], [-9.146, 1.174, 17.408], [-3.811, 1.166, 17.4], [-19.888, 1.231, 17.818], [-14.902, 3.816, 17.414], [-9.518, 3.942, 17.568], [-4.258, 3.904, 17.419], [-20.219, 3.957, 17.811], [-13.378, 2.672, 17.205], [-8.052, 2.718, 17.166], [-2.661, 2.713, 17.291], [-18.773, 2.701, 17.224], [-16.061, 5.382, 17.271], [-10.664, 5.466, 17.161], [-5.367, 5.459, 17.21], [-21.343, 5.449, 17.214], [-12.208, 4.299, 17.162], [-6.935, 4.322, 17.051], [-1.495, 4.348, 16.993], [-17.646, 4.286, 17.01], [-11.768, 1.595, 16.936], [-6.472, 1.639, 16.964], [-1.063, 1.606, 17.019], [-17.211, 1.585, 16.998], [-13.371, 0.172, 15.305], [-7.986, 0.214, 15.26], [-2.676, 0.206, 15.31], [-18.609, 0.211, 15.266], [-10.742, 2.917, 15.213], [-5.333, 2.928, 15.297], [-0.112, 2.947, 15.27], [-16.051, 2.896, 15.302], [-13.688, 2.652, 15.29], [-8.413, 2.67, 15.316], [-3.01, 2.639, 15.263], [-19.198, 2.599, 15.438], [-15.699, 5.306, 15.258], [-10.34, 5.29, 15.326], [-5.034, 5.35, 15.288], [-20.921, 5.338, 15.43], [-11.813, 1.562, 13.677], [-6.471, 1.594, 13.696], [-1.095, 1.556, 13.702], [-17.203, 1.567, 13.731], [-12.256, 4.294, 13.686], [-6.924, 4.304, 13.67], [-1.522, 4.305, 13.726], [-17.623, 4.256, 13.702], [-16.041, -0.029, 13.393], [-10.719, -0.017, 13.343], [-5.362, -0.008, 13.37], [-21.422, -0.003, 13.347], [-13.368, 2.697, 13.363], [-8.001, 2.712, 13.354], [-2.687, 2.702, 13.394], [-18.712, 2.705, 13.346], [-14.934, 3.843, 13.096], [-9.596, 3.847, 13.105], [-4.229, 3.864, 13.11], [-20.287, 3.847, 13.145], [-14.497, 1.136, 13.122], [-9.138, 1.13, 13.142], [-3.79, 1.138, 13.11], [-19.835, 1.129, 13.134], [-13.422, 5.206, 11.477], [-8.072, 5.206, 11.477], [-2.721, 5.206, 11.477], [-18.773, 5.206, 11.477], [-16.006, 2.489, 11.477], [-10.655, 2.489, 11.477], [-5.304, 2.489, 11.477], [-21.356, 2.489, 11.477], [-12.963, 2.82, 11.477], [-7.612, 2.82, 11.477], [-2.262, 2.82, 11.477], [-18.313, 2.82, 11.477], [-11.115, 0.103, 11.477], [-5.764, 0.103, 11.477], [-0.414, 0.103, 11.477], [-16.465, 0.103, 11.477], [-14.506, 1.175, 9.913], [-9.155, 1.175, 9.913], [-3.805, 1.175, 9.913], [-19.856, 1.175, 9.913], [-14.921, 3.892, 9.913], [-9.571, 3.892, 9.913], [-4.22, 3.892, 9.913], [-20.272, 3.892, 9.913], [-13.361, 2.648, 9.607], [-8.01, 2.648, 9.607], [-2.66, 2.648, 9.607], [-18.712, 2.648, 9.607], [-16.066, 5.365, 9.607], [-10.715, 5.365, 9.607], [-5.365, 5.365, 9.607], [-0.014, 5.365, 9.607], [-12.25, 4.309, 9.255], [-6.899, 4.309, 9.255], [-1.549, 4.309, 9.255], [-17.6, 4.309, 9.255], [-11.827, 1.592, 9.255], [-6.476, 1.592, 9.255], [-1.126, 1.592, 9.255], [-17.177, 1.592, 9.255], [-13.281, 0.173, 7.539], [-7.931, 0.173, 7.539], [-2.58, 0.173, 7.539], [-18.632, 0.173, 7.539], [-10.795, 2.89, 7.539], [-5.445, 2.89, 7.539], [-0.094, 2.89, 7.539], [-16.146, 2.89, 7.539], [-13.814, 2.638, 7.677], [-8.463, 2.638, 7.677], [-3.112, 2.638, 7.677], [-19.164, 2.638, 7.677], [-15.614, 5.356, 7.677], [-10.263, 5.356, 7.677], [-4.913, 5.356, 7.677], [-20.964, 5.356, 7.677], [-11.909, 1.426, 6.039], [-6.558, 1.426, 6.039], [-1.208, 1.426, 6.039], [-17.259, 1.426, 6.039], [-12.167, 4.143, 6.039], [-6.817, 4.143, 6.039], [-1.466, 4.143, 6.039], [-17.518, 4.143, 6.039], [-15.95, 0.08, 5.876], [-10.6, 0.08, 5.876], [-5.249, 0.08, 5.876], [-21.3, 0.08, 5.876], [-13.477, 2.798, 5.876], [-8.126, 2.798, 5.876], [-2.776, 2.798, 5.876], [-18.827, 2.798, 5.876], [-14.884, 3.882, 5.5], [-9.534, 3.882, 5.5], [-4.183, 3.882, 5.5], [-20.235, 3.882, 5.5], [-14.542, 1.164, 5.5], [-9.192, 1.164, 5.5], [-3.841, 1.164, 5.5], [-19.893, 1.164, 5.5], [-5.807, 3.015, 22.227], [-3.424, 4.27, 22.154], [-8.112, 2.288, 21.138], [-10.644, 0.555, 21.206], [-15.318, 3.844, 22.17], [-12.959, 5.053, 22.229], [-17.861, 2.671, 21.362], [-20.076, 1.41, 22.215], [-22.299, 5.591, 21.376], [-3.436, 1.528, 21.903], [-22.431, 2.865, 22.124], [-5.634, 0.178, 21.059], [-8.088, 4.893, 22.048], [-13.084, 2.43, 21.091], [-10.601, 3.353, 21.97], [-15.316, 1.137, 21.975], [-17.693, 5.379, 22.14], [-20.091, 4.101, 22.084], [-4.257, 0.239, 24.375], [-23.266, 1.426, 24.3], [-6.594, 4.46, 24.406], [-8.946, 3.276, 24.262], [-13.747, 0.895, 24.411], [-11.367, 2.057, 24.286], [-16.081, 5.097, 24.426], [-18.488, 3.878, 24.339], [-20.859, 2.637, 24.48], [-4.225, 2.95, 24.415], [-23.246, 4.164, 24.368], [-6.653, 1.734, 24.393], [-9.005, 0.573, 24.295], [-13.727, 3.594, 24.401], [-11.321, 4.785, 24.324], [-16.144, 2.386, 24.339], [-18.488, 1.166, 24.389], [-20.891, 5.368, 24.353], [-5.034, 1.607, 26.72], [-24.058, 2.815, 26.72], [-7.412, 0.399, 26.72], [-9.79, 4.626, 26.72], [-14.546, 2.211, 26.72], [-12.168, 3.418, 26.72], [-16.924, 1.003, 26.72], [-19.302, 5.23, 26.72], [-21.68, 4.022, 26.72], [-5.034, 4.324, 26.72], [-24.058, 5.532, 26.72], [-7.412, 3.116, 26.72], [-9.79, 1.909, 26.72], [-14.546, 4.928, 26.72], [-12.168, 0.701, 26.72], [-16.924, 3.72, 26.72], [-19.302, 2.513, 26.72], [-21.68, 1.305, 26.72], [-5.804, 2.975, 29.028], [-3.426, 4.182, 29.028], [-8.182, 1.767, 29.028], [-10.56, 0.559, 29.028], [-15.316, 3.579, 29.028], [-12.938, 4.786, 29.028], [-17.694, 2.371, 29.028], [-20.072, 1.163, 29.028], [-22.45, 5.39, 29.028], [-3.426, 1.465, 29.028], [-22.45, 2.673, 29.028], [-5.804, 0.258, 29.028], [-8.182, 4.484, 29.028], [-12.938, 2.069, 29.028], [-10.56, 3.277, 29.028], [-15.316, 0.861, 29.028], [-17.694, 5.088, 29.028], [-20.072, 3.881, 29.028]]}, "structure_relaxed_by_DFT": {"cell_angstrom": [[0.0, 5.435, 0.0], [-21.402, 0.0, 0.0], [0.0, 0.0, 34.528]], "elements": ["Ca", "Ca", "Ca", "Ca", "Ca", "Ca", "Ca", "Ca", "O", "O", "O", "O", "O", "O", "O", "O", "O", "O", "O", "O", "O", "O", "O", "O", "Ti", "Ti", "Ti", "Ti", "Ti", "Ti", "Ti", "Ti", "O", "O", "O", "O", "O", "O", "O", "O", "Ca", "Ca", "Ca", "Ca", "Ca", "Ca", "Ca", "Ca", "O", "O", "O", "O", "O", "O", "O", "O", "O", "O", "O", "O", "O", "O", "O", "O", "Ti", "Ti", "Ti", "Ti", "Ti", "Ti", "Ti", "Ti", "O", "O", "O", "O", "O", "O", "O", "O", "Ca", "Ca", "Ca", "Ca", "Ca", "Ca", "Ca", "Ca", "O", "O", "O", "O", "O", "O", "O", "O", "O", "O", "O", "O", "O", "O", "O", "O", "Ti", "Ti", "Ti", "Ti", "Ti", "Ti", "Ti", "Ti", "O", "O", "O", "O", "O", "O", "O", "O", "Ca", "Ca", "Ca", "Ca", "Ca", "Ca", "Ca", "Ca", "O", "O", "O", "O", "O", "O", "O", "O", "O", "O", "O", "O", "O", "O", "O", "O", "Ti", "Ti", "Ti", "Ti", "Ti", "Ti", "Ti", "Ti", "O", "O", "O", "O", "O", "O", "O", "O", "Ti", "Ti", "Ti", "Ti", "Ti", "Ti", "Ti", "Ti", "Ti", "Al", "Al", "Al", "Al", "Al", "Al", "Al", "Al", "Al", "Ti", "Ti", "Ti", "Ti", "Ti", "Ti", "Ti", "Ti", "Ti", "Al", "Al", "Al", "Al", "Al", "Al", "Al", "Al", "Al", "Ti", "Ti", "Ti", "Ti", "Ti", "Ti", "Ti", "Ti", "Ti", "Al", "Al", "Al", "Al", "Al", "Al", "Al", "Al", "Al", "Ti", "Ti", "Ti", "Ti", "Ti", "Ti", "Ti", "Ti", "Ti", "Al", "Al", "Al", "Al", "Al", "Al", "Al", "Al", "Al"], "positions_angstrom": [[-13.374, 5.273, 19.02], [-8.031, 5.267, 18.91], [-2.836, 5.177, 18.93], [-18.571, 5.224, 19.066], [-15.868, 2.44, 18.94], [-10.782, 2.657, 18.843], [-5.357, 2.559, 18.975], [-0.133, 2.56, 19.054], [-13.117, 2.618, 19.196], [-7.812, 2.564, 19.305], [-2.441, 2.863, 19.034], [-18.085, 2.796, 19.45], [-10.842, 0.316, 19.336], [-5.652, 0.143, 19.164], [-0.637, 0.204, 19.46], [-16.255, 0.125, 19.03], [-14.433, 1.104, 17.37], [-9.126, 1.165, 17.392], [-3.797, 1.138, 17.402], [-19.877, 1.216, 17.76], [-14.901, 3.826, 17.421], [-9.511, 3.933, 17.55], [-4.263, 3.874, 17.407], [-20.22, 3.945, 17.757], [-13.382, 2.689, 17.191], [-8.041, 2.716, 17.142], [-2.661, 2.701, 17.262], [-18.756, 2.709, 17.208], [-16.049, 5.397, 17.254], [-10.65, 5.474, 17.154], [-5.346, 5.446, 17.182], [-21.352, 5.453, 17.201], [-12.198, 4.294, 17.147], [-6.924, 4.315, 17.025], [-1.498, 4.334, 16.964], [-17.629, 4.286, 16.984], [-11.767, 1.592, 16.929], [-6.466, 1.626, 16.956], [-1.069, 1.597, 16.971], [-17.2, 1.592, 16.947], [-13.356, 0.192, 15.295], [-7.978, 0.217, 15.249], [-2.658, 0.215, 15.291], [-18.609, 0.225, 15.271], [-10.752, 2.931, 15.214], [-5.339, 2.931, 15.275], [-0.105, 2.958, 15.265], [-16.058, 2.918, 15.283], [-13.693, 2.663, 15.3], [-8.421, 2.673, 15.312], [-3.03, 2.638, 15.262], [-19.193, 2.612, 15.407], [-15.673, 5.321, 15.259], [-10.325, 5.3, 15.32], [-5.012, 5.353, 15.29], [-20.922, 5.34, 15.403], [-11.809, 1.572, 13.679], [-6.469, 1.593, 13.697], [-1.097, 1.565, 13.701], [-17.192, 1.577, 13.723], [-12.259, 4.301, 13.687], [-6.918, 4.305, 13.675], [-1.529, 4.307, 13.718], [-17.62, 4.272, 13.704], [-16.041, -0.017, 13.399], [-10.712, -0.009, 13.354], [-5.356, -0.005, 13.37], [-21.408, 0.002, 13.365], [-13.37, 2.708, 13.366], [-8.007, 2.717, 13.36], [-2.681, 2.708, 13.398], [-18.719, 2.713, 13.368], [-14.936, 3.844, 13.084], [-9.593, 3.851, 13.092], [-4.232, 3.862, 13.094], [-20.288, 3.852, 13.12], [-14.49, 1.14, 13.107], [-9.135, 1.133, 13.123], [-3.789, 1.138, 13.093], [-19.834, 1.135, 13.114], [-13.422, 5.206, 11.477], [-8.072, 5.206, 11.477], [-2.721, 5.206, 11.477], [-18.773, 5.206, 11.477], [-16.006, 2.489, 11.477], [-10.655, 2.489, 11.477], [-5.304, 2.489, 11.477], [-21.356, 2.489, 11.477], [-12.963, 2.82, 11.477], [-7.612, 2.82, 11.477], [-2.262, 2.82, 11.477], [-18.313, 2.82, 11.477], [-11.115, 0.103, 11.477], [-5.764, 0.103, 11.477], [-0.414, 0.103, 11.477], [-16.465, 0.103, 11.477], [-14.506, 1.175, 9.913], [-9.155, 1.175, 9.913], [-3.805, 1.175, 9.913], [-19.856, 1.175, 9.913], [-14.921, 3.892, 9.913], [-9.571, 3.892, 9.913], [-4.22, 3.892, 9.913], [-20.272, 3.892, 9.913], [-13.361, 2.648, 9.607], [-8.01, 2.648, 9.607], [-2.66, 2.648, 9.607], [-18.712, 2.648, 9.607], [-16.066, 5.365, 9.607], [-10.715, 5.365, 9.607], [-5.365, 5.365, 9.607], [-0.014, 5.365, 9.607], [-12.25, 4.309, 9.255], [-6.899, 4.309, 9.255], [-1.549, 4.309, 9.255], [-17.6, 4.309, 9.255], [-11.827, 1.592, 9.255], [-6.476, 1.592, 9.255], [-1.126, 1.592, 9.255], [-17.177, 1.592, 9.255], [-13.281, 0.173, 7.539], [-7.931, 0.173, 7.539], [-2.58, 0.173, 7.539], [-18.632, 0.173, 7.539], [-10.795, 2.89, 7.539], [-5.445, 2.89, 7.539], [-0.094, 2.89, 7.539], [-16.146, 2.89, 7.539], [-13.814, 2.638, 7.677], [-8.463, 2.638, 7.677], [-3.112, 2.638, 7.677], [-19.164, 2.638, 7.677], [-15.614, 5.356, 7.677], [-10.263, 5.356, 7.677], [-4.913, 5.356, 7.677], [-20.964, 5.356, 7.677], [-11.909, 1.426, 6.039], [-6.558, 1.426, 6.039], [-1.208, 1.426, 6.039], [-17.259, 1.426, 6.039], [-12.167, 4.143, 6.039], [-6.817, 4.143, 6.039], [-1.466, 4.143, 6.039], [-17.518, 4.143, 6.039], [-15.95, 0.08, 5.876], [-10.6, 0.08, 5.876], [-5.249, 0.08, 5.876], [-21.3, 0.08, 5.876], [-13.477, 2.798, 5.876], [-8.126, 2.798, 5.876], [-2.776, 2.798, 5.876], [-18.827, 2.798, 5.876], [-14.884, 3.882, 5.5], [-9.534, 3.882, 5.5], [-4.183, 3.882, 5.5], [-20.235, 3.882, 5.5], [-14.542, 1.164, 5.5], [-9.192, 1.164, 5.5], [-3.841, 1.164, 5.5], [-19.893, 1.164, 5.5], [-5.818, 2.939, 22.159], [-3.39, 4.235, 22.124], [-8.154, 2.234, 21.111], [-10.572, 0.595, 21.175], [-15.349, 3.817, 22.126], [-12.932, 5.095, 22.168], [-17.862, 2.654, 21.279], [-20.062, 1.373, 22.162], [-22.291, 5.581, 21.286], [-3.43, 1.51, 21.884], [-22.423, 2.845, 22.08], [-5.615, 0.133, 21.03], [-8.06, 4.846, 22.035], [-13.088, 2.455, 21.074], [-10.594, 3.396, 21.968], [-15.304, 1.096, 21.933], [-17.672, 5.353, 22.105], [-20.083, 4.066, 22.039], [-4.249, 0.223, 24.347], [-23.273, 1.423, 24.276], [-6.585, 4.427, 24.399], [-8.946, 3.258, 24.26], [-13.753, 0.91, 24.39], [-11.38, 2.063, 24.254], [-16.091, 5.081, 24.426], [-18.494, 3.885, 24.312], [-20.864, 2.629, 24.454], [-4.229, 2.93, 24.347], [-23.251, 4.151, 24.324], [-6.654, 1.713, 24.35], [-9.004, 0.55, 24.238], [-13.734, 3.608, 24.334], [-11.329, 4.789, 24.281], [-16.147, 2.38, 24.282], [-18.502, 1.165, 24.342], [-20.894, 5.363, 24.296], [-5.061, 1.621, 26.672], [-24.085, 2.829, 26.672], [-7.439, 0.414, 26.672], [-9.817, 4.64, 26.672], [-14.573, 2.225, 26.672], [-12.195, 3.433, 26.672], [-16.951, 1.017, 26.672], [-19.329, 5.244, 26.672], [-21.707, 4.037, 26.672], [-5.061, 4.338, 26.672], [-24.085, 5.546, 26.672], [-7.439, 3.131, 26.672], [-9.817, 1.923, 26.672], [-14.573, 4.942, 26.672], [-12.195, 0.715, 26.672], [-16.951, 3.735, 26.672], [-19.329, 2.527, 26.672], [-21.707, 1.319, 26.672], [-5.831, 2.989, 28.98], [-3.453, 4.197, 28.98], [-8.209, 1.781, 28.98], [-10.587, 0.574, 28.98], [-15.343, 3.593, 28.98], [-12.965, 4.801, 28.98], [-17.721, 2.385, 28.98], [-20.099, 1.178, 28.98], [-22.477, 5.404, 28.98], [-3.453, 1.48, 28.98], [-22.477, 2.687, 28.98], [-5.831, 0.272, 28.98], [-8.209, 4.499, 28.98], [-12.965, 2.083, 28.98], [-10.587, 3.291, 28.98], [-15.343, 0.876, 28.98], [-17.721, 5.103, 28.98], [-20.099, 3.895, 28.98]]}, "notes_on_the_results": {"warnings": ["The ceramic's top, from which the height is taken, is at its highest O, and 0.36 Å above the bare face's. Of the atoms in its outer 1 Å, 4 of 8 O have risen by 0.21 to 0.36 Å and 3 of 8 Ca have risen by 0.12 to 0.16 Å. The rest have kept their heights within 0.1 Å."]}, "run_times": ["search of a film's placings with PET-MAD (232 atoms): 200 s on 16 vCPUs (AMD EPYC).", "r²SCAN+rVV10 relaxation of a slab, 5 runs (72 to 232 atoms): 49 to 2,126 s each on 16 vCPUs (AMD EPYC).", "r²SCAN+rVV10 levels of a slab (232 atoms): 159 s on 16 vCPUs (AMD EPYC)."]}